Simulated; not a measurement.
{"formula": "SnO2", "space_group": "P4_2/mnm", "property": "the elastic constants, and the bulk, shear and Young's moduli", "method": {"name": "small strains, starting from the crystal as relaxed in optB88-vdW", "program": "VASP 6.6.1", "run_in": "optB88-vdW", "as_run": ["VASP strained the relaxed crystal, in optB88-vdW."], "in_general": "The cell is strained slightly along each independent direction, its atoms are relaxed, and the elastic constants are read from the stresses, in the ground state's own method and magnetic order. The moduli are Hill's means for a dense polycrystal at 0 K. They say how a perfect crystal gives at first, and nothing of when it yields or breaks. Our DFT code, VASP or ABINIT gives the forces and stresses, and our own scripts fit the constants to them. Outside our DFT code they also relax the atoms, and they correct VASP's stress for its cutoff."}, "notes": ["VASP strained the relaxed crystal, in optB88-vdW."], "caution": "Some of these results are doubtful; see the notes after them.", "structure": {"cell": {"a": 4.801, "c": 3.239}, "sites": [["Sn", "2a", 0, 0, 0], ["O", "4f", 0.3062, 0.3062, 0]], "relaxed_in": "optB88-vdW", "starting_structure": "a measured one from the Crystallography Open Database"}, "values": {"bulk_modulus_in_GPa": 181, "shear_modulus_in_GPa": 85, "Young's_modulus_in_GPa": 221}, "notes_on_the_results": {"notes": ["Elastic constants in GPa (atoms relaxed under strains of about 1%, x along a and y in the plane of a and b): C₁₁ = 219, C₁₂ = 156, C₁₃ = 132, C₃₃ = 383, C₄₄ = 87.2, C₆₆ = 186.", "A polycrystal, by Hill's mean: bulk modulus 181 GPa, shear modulus 85.1 GPa, Young's modulus 221 GPa, Poisson's ratio 0.30. The crystal is so anisotropic that the mean is only a rough guide, since Reuss's and Voigt's bounds put the shear modulus between 71.4 and 98.9 GPa."]}, "run_times": {"this_calculation": ["The learned potential PET-OMat, finite-difference Hessian to precondition DFT's relaxation, 4 runs (6 atoms): 8 to 9 s each on 4 vCPUs (AMD EPYC), summing to 35 s.", "VASP, optB88-vdW relaxation in a fixed cell for the elastic constants, 4 runs (6 atoms, 648 k-points): from 78 s (2 steps) to 6.2 min (5 steps) on 16 vCPUs (AMD EPYC), summing to 14 min.", "Together these used 3.7 vCPU-hours."]}}